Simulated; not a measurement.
{"fragment": "Co(acac)2", "formula": "CoC10H14O4", "covered_by": "CH3*, 8 in the cell, or 5.0 a nm²", "abbreviations": {"acac": "acetylacetonate, C5H7O2"}, "face": "CoAl(110)", "about": "Part of a network of reactions for the thermal atomic layer deposition of CoAl on itself. The slab was cut from the crystal at rev-vdW-DF2's lattice (a = 2.839 Å), and is 6.2 Å thick, with its lowest 50% of atoms held and Al and Co outermost. It's the face that NiAl and RhAl have lowest in rev-vdW-DF2, and its surface energy is 5% above that of CoAl's own lowest, (210), at the middle of the film's range of chemical potentials. In rev-vdW-DF2's tests of this slab with Cl, CO and an adatom, a finer k-mesh than the energies' moved an energy of adsorption by up to 0.02 eV (0.8%), a wider cell (where the site was the same) by 0.006 eV (0.3%), and more held layers by 0.04 eV (1.9%), where the percentages are of those energies' mean size. The clean slab has no moment in rev-vdW-DF2, but r²SCAN+rVV10 has a magnetic state that is 41 meV an atom lower, which isn't used.", "method": "Plane-wave PAW DFT in our DFT code. rev-vdW-DF2 made the structures and vibrations, from starts that learned potentials proposed, and r²SCAN+rVV10, optB88-vdW and RPBE are single points on those structures. optB88-vdW is close kin to rev-vdW-DF2, so their agreement shows little. RPBE has no dispersion, so it binds large fragments too weakly, to the slab and to each other. A star marks what is adsorbed. Energies are electronic, with no zero-point energy unless they say so. PET-MAD ran with D3 dispersion. The slab is Al56Co56, with its lowest 56 atoms held, in a cell of 1.60 nm² by 25 Å, with a dipole correction. Its k-mesh is 2×2 shifted for structures and 2×2 shifted for energies, which are extrapolated from a Gaussian smearing of 0.2 eV. Each energy had a search for lower electronic states. rev-vdW-DF2's also tested for a magnet, and the other methods have spin only where it found one. In a bond or a structure the slab's atoms are marked (s) and the layer's (l), and z is from the slab's highest atom under the layer alone. Atoms count as bonded within 1.22 times the sum of their covalent radii plus 0.1 Å, and hollows of different stacking aren't told apart. Wavenumbers are with the slab held still, so by the reduced mass the stretch of a bond to one of its atoms is too low, by up to about half where that atom is much the lighter. The layer is held still too, so the stretch of a heavy atom's bond to one of its light atoms can be several times too low. The layer's copies are spectators, and whatever the equation names is added to them. Every structure has that same count, which stay whole on the slab but are arranged anew, and its energy is taken against the layer alone, as its own search arranged it, which needn't be the lowest way. What is added can squeeze the spectators into the rest of a small cell, which can cost more than on a wide face at this coverage. Only a metal atom that is added, bare or in a complex, may bond to spectators, and not if one of its ligands is their like. Any other bond to one counts as another species, and so as another step. Whether such a layer would form, or last at a process's temperature, isn't tested here.", "the_layer_alone_in_rev-vdW-DF2": {"copies_by_their_bonds": {"C to 1 Al and 2 Co": 6, "C to 1 Co": 1, "C to 1 Al and 1 Co": 1}}, "known_errors": ["Against 9 binding energies of H, O and small molecules on Ru, Rh and Ir, derived from measurements, the mean absolute error was 0.33 eV (29% of the mean size) in rev-vdW-DF2, 0.49 (43%) in r²SCAN+rVV10, 0.33 (29%) in optB88-vdW and 0.29 (25%) in RPBE. In rev-vdW-DF2, all of them were too strong. RPBE's error is mostly that of NH₃ and two alkanes, which it binds too weakly or not at all. In rev-vdW-DF2, 7 differences between them of over 0.2 eV (0.61 on average) were 25% off, and 100% had the right sign. So rev-vdW-DF2 missed our pass mark (0.2 eV and 25%, with differences under 50% off and 85% right in sign). Trends between faces are barely tested. No measured case had a halogen, a precursor or a large ligand, or was on Mo or a compound.", "In all 26 whole reactions that were checked against tabulated enthalpies (of metal halides, carbonyls and RuO₄), all four methods put the way from the gaseous precursor to the film too far uphill, by a mean 1.6 to 1.9 eV a molecule (47% to 57% of the mean size). Their spread doesn't show this error, and how it's shared among the steps is unknown.", "That check is of clean faces. Among spectators only two values were checked, water's binding among O on Ru and CO's barrier to burning among O on Rh (with 0.44 of a layer, against the measured 0.5), and the mean absolute error was 0.18 eV (20% of the mean size) in rev-vdW-DF2, 0.33 (37%) in r²SCAN+rVV10, 0.18 (21%) in optB88-vdW and 0.27 (30%) in RPBE. These are too few for a pass.", "A lower arrangement may exist. A fragment that is no step's reactant has seldom had such a start.", "Of 161 random states and tops on covered faces, a search twice as long from another seed found one lower by over 0.1 eV for 29 (18%), by 1.12 eV at most, and only a higher one for 25. It found one for 1 of the 2 that had none.", "In 14 random cases with no spin in the narrower cells, VASP's r²SCAN+rVV10 gave the saddles' heights over their two ends within 0.008 eV of this program's on average (1.0% of their mean size), and 0.04 eV at worst."], "search": "The learned potential PET-MAD relaxed 56 starts, and then 48 changes to the lowest. The starts brought the free molecule down onto the layer or into a hole in it, or took its poses from the clean face, so a lower form may lie behind a barrier. One more had DFT's state on the clean face, held while the spectators settled. Another learned potential relaxed the lowest again. DFT relaxed 6 of the proposed structures.", "reaction": "Co(acac)2(g) → Co(acac)2*", "its_energy_eV": {"covered": {"rev-vdW-DF2": -1.03, "optB88-vdW": -1.35, "RPBE": 0.42, "range": "1.77 eV, 190% of their mean size (0.32 eV without RPBE)", "signs": "differ, but only by RPBE's"}, "clean": {"rev-vdW-DF2": -3.23, "optB88-vdW": -3.06, "RPBE": 0.22}}, "rise_from_the_clean_face_eV": {"rev-vdW-DF2": 2.2, "optB88-vdW": 1.71, "RPBE": 0.2, "range": "2.00 eV, 146% of their mean size (0.49 eV without RPBE)", "signs": "agree"}, "entrance": "PET-MAD pressed the molecule through the layer onto the slab and lifted it off in several ways, and DFT relaxed only the highest point of the lowest one or two, with the height of its centre held and springs that keep its bonds from stretching far, which can raise it. A point whose layer then moved by over 0.8 Å is passed over, so the easiest way in may be lower. It lay 3.3 Å from the slab, and at -0.40 eV against the free molecule in rev-vdW-DF2. So no clear barrier over the gas was seen, but the potential may hide one further in. The layer moved by up to 0.4 Å in that relaxation, so a point further in may lie higher.", "in_rev-vdW-DF2": {"bonded": "it lies clear of the slab", "bonded_on_the_clean_face": "Co to 2 Al and 2 Co; C to 1 Co (×4); O to 1 Co (×2); C to 1 Al and 1 Co; O to 1 Al; C to 1 Al; O to 2 Al and 1 Co", "bonds_to_the_slab_Å": "none, and the nearest contact is 3.52 Å", "own_bonds_Å": {"C2–C6": 1.5, "Co1–O7": 1.84, "C6–O7": 1.29, "C6–C8": 1.4, "C8–C10": 1.4, "C10–C11": 1.5, "Co1–O15": 1.84, "C10–O15": 1.29, "C16–C20": 1.5, "Co1–O21": 1.84, "C20–O21": 1.29, "C20–C22": 1.4, "C22–C24": 1.4, "C24–C25": 1.5, "Co1–O29": 1.84, "C24–O29": 1.29}, "bader_charge_e": -0.1, "bader_charges_e": {"Co1": 1.11, "C2": 0.02, "C6": 0.72, "O7": -1.08, "C8": -0.05, "C10": 0.72, "C11": 0.02, "O15": -1.08, "C16": 0.02, "C20": 0.72, "O21": -1.08, "C22": -0.05, "C24": 0.72, "C25": 0.02, "O29": -1.08}, "work_function_eV": {"the_layer_alone": 3.93, "with_it": 4.0}, "moment_of_the_cell_μB": 0.91, "wavenumbers_cm-1": "30 33 43 52 60 69 70 84 104 105 111 118 121 161 170 185 188 195 219 263 268 276 315 354 375 409 449 463 478 525 528 607 644 655 677 685 699 770 779 930 936 938 940 1000 1002 1002 1006 1011 1014 1014 1020 1168 1172 1275 1277 1342 1343 1345 1346 1347 1380 1407 1413 1416 1417 1419 1423 1431 1435 1498 1506 1512 1514 2932 2933 2935 2936 2994 2995 2997 3001 3039 3040 3041 3049 3102 3104", "to_the_nearest_spectators_Å": ["H9–H(l) 2.32", "H4–H(l) 2.41", "H3–H(l) 2.47"], "structure_Å": "Co1 0.00 0.00 4.50; C2 -0.18 -4.14 4.43; H3 0.55 -4.93 4.62; H4 -0.65 -4.32 3.45; H5 -0.99 -4.20 5.18; C6 0.44 -2.77 4.46; O7 -0.40 -1.79 4.47; C8 1.83 -2.62 4.45; H9 2.46 -3.51 4.45; C10 2.45 -1.36 4.47; C11 3.95 -1.24 4.46; H12 4.27 -0.47 5.18; H13 4.44 -2.19 4.70; H14 4.29 -0.92 3.46; O15 1.82 -0.24 4.48; C16 -3.95 1.25 4.60; H17 -4.28 0.59 5.42; H18 -4.28 0.77 3.66; H19 -4.44 2.22 4.69; C20 -2.45 1.37 4.60; O21 -1.82 0.24 4.52; C22 -1.83 2.62 4.67; H23 -2.45 3.51 4.73; C24 -0.44 2.77 4.61; C25 0.19 4.14 4.59; H26 0.66 4.31 3.60; H27 -0.55 4.94 4.76; H28 0.99 4.20 5.34; O29 0.40 1.80 4.54; H(l) 3.62 -3.60 2.44; H(l) -2.14 -3.23 1.90; H(l) 1.29 -5.63 2.37"}, "notes": ["Each method takes the free molecule at its own lowest spin, with 1 unpaired electron in rev-vdW-DF2, but 3 in r²SCAN+rVV10. On the surface they all began from rev-vdW-DF2's spin, so one that favours another may bind it too weakly, by up to several tenths of an eV.", "Co(acac)2* is bound differently on the clean face (Co to 2 Al and 2 Co; C to 1 Co (×4); O to 1 Co (×2); C to 1 Al and 1 Co; O to 1 Al; C to 1 Al; O to 2 Al and 1 Co), so the two faces' values are of unlike states."], "doubts": ["Some of these results are doubtful; see the notes after them."], "notes_on_the_results": {"doubts": ["Co(acac)2* has a moment, but r²SCAN+rVV10 would make the whole slab a magnet. So that method ran without spin, and its energy includes rev-vdW-DF2's change with spin, of -0.26 eV.", "Co(acac)2* on the clean face has a moment, but r²SCAN+rVV10 would make the whole slab a magnet. So that method ran without spin, and its energy includes rev-vdW-DF2's change with spin, of -0.01 eV.", "Co(acac)2* on the clean face had the program's warning on its electronic state: unconfirmed state."]}, "run_times": ["a search for a fragment's layers with the learned potential PET-MAD (208 atoms): 7,559 s on 16 vCPUs (AMD EPYC).", "anneals by molecular dynamics, and relaxations with a learned potential, and not DFT (144 atoms): 75 s on one shared H100.", "relaxations with a learned potential, and not DFT, 2 runs (144 to 173 atoms): 1 to 4 s each on one shared H100.", "rev-vdW-DF2 relaxation of a slab in our DFT code, 10 runs (144 to 173 atoms): 248 to 2,803 s each on 16 vCPUs (AMD EPYC, Intel Xeon).", "rev-vdW-DF2 single point on a slab in our DFT code, with a search for lower electronic states, 9 runs (144 to 173 atoms): 69 to 2,144 s each on 16 vCPUs (AMD EPYC).", "a search for a fragment's poses with the learned potential PET-MAD (141 atoms): 2,427 s on 16 vCPUs (AMD EPYC).", "a search for a fragment's poses among spectators with the learned potential PET-MAD, 2 runs (173 atoms): 1,061 to 3,197 s each on 16 vCPUs (AMD EPYC).", "a search for spectators' places around a held fragment with the learned potential PET-MAD (173 atoms): 354 s on 16 vCPUs (Intel Xeon).", "r²SCAN+rVV10 single point on a slab in our DFT code, with a search for lower electronic states, 4 runs (144 to 173 atoms): 217 to 534 s each on 16 vCPUs (AMD EPYC, Intel Xeon).", "optB88-vdW single point on a slab in our DFT code, with a search for lower electronic states, 4 runs (144 to 173 atoms): 66 to 1,410 s each on 16 vCPUs (AMD EPYC).", "RPBE single point on a slab in our DFT code, with a search for lower electronic states, 4 runs (144 to 173 atoms): 54 to 1,677 s each on 16 vCPUs (AMD EPYC).", "rev-vdW-DF2 force constants of an adsorbate by finite differences in our DFT code, 5 runs (173 atoms): 1,755 to 2,764 s each on 16 vCPUs (AMD EPYC).", "rev-vdW-DF2 relaxation with a molecule's height held in our DFT code, with the learned potential PET-MAD choosing the steps, 2 runs (173 atoms): 2,170 to 2,221 s each on 16 vCPUs (AMD EPYC)."]}